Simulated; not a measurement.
{"conductor": "TiN (rock salt)", "boundary": "Σ13 (320)[001] symmetric tilt boundary", "disorientation_deg": 22.6, "series": ["The resistance of grain boundaries in TiN (rock salt): symmetric tilt about [001]", "The resistance of the Σ13 (320)[001] symmetric tilt boundary in cubic conductors"], "method": "Landauer transmission at zero bias between two semi-infinite perfect crystals, from plane-wave PAW DFT in our DFT code, in r²SCAN, PBEsol and LAK (the meta-GGA of Lebeda, Aschebrock and Kümmel), all on one structure. The junction's potential comes from a slab of 166 atoms, with about 15 Å or more of each crystal, k-points that span 57 Å or more, Fermi–Dirac occupations at 300 K and no search for lower electronic states. Each crystal's potential comes from a bulk run of its own. The plane waves fade out smoothly around 510 eV in r²SCAN, 480 eV in PBEsol and 570 eV in LAK. The conductance per area, G, is averaged over the electrons' energies at 300 K, with the atoms at rest, and is summed over 308 inequivalent k-points in r²SCAN, which the program refined. With G₁ and G₂ the perfect crystals' ballistic conductances, the specific resistance is 1/G − (1/G₁ + 1/G₂)/2, a formula that takes the arriving electrons' directions to be randomised. 1 fΩ m² is 10⁻¹⁵ Ω m². In r²SCAN, PBEsol and LAK we left out the program's second self-consistent run, at 300 K and on refined k-points.", "structure_found_by": "The clean boundary is flat, ordered and at 0 K. 489 trials on interatomic potentials, ranked by the learned potential PET-MAD, proposed its forms, at the crystal's own composition. r²SCAN relaxed the best in a periodic bicrystal, whose boundaries are about 13 Å apart, and this is the lowest that ended soundly, or the simplest that ties with it. It was then set between two perfect crystals at r²SCAN's lattice, which were held at the offset of that bicrystal's grains, and r²SCAN relaxed the 19 Å between them again, in a slab with about 7 Å or more of each.", "tests": "On 15 ordered grain boundaries in 11 conductors, 25 Å of each crystal in the slab changed the resistance by at most 0.5%. Relaxing a region about 10 Å thicker around each of those boundaries changed its resistance by at most 2%. As a second code, SIESTA with TBtrans repeated 200 of our smaller ordered boundaries in PBEsol, on the same structures and by the same formula. Of those, 95 had a guest, and 183 were drawn at random. It gave no result on 2 more. Our DFT code's whole resistance differed from SIESTA's by a median 1.3%, and by at most 20%.", "lab_check": "We found no usable measurement of the resistance of a boundary or fault in such a compound. On elemental metals' clean boundaries this method missed its lab check, as in earlier studies, since real polycrystals resisted up to several times as much.", "doubts": ["Some of these results are doubtful; see the notes after them."], "results": {"r²SCAN": {"specific_resistance_fOhm_m2": 1.06, "conductance_per_fOhm_m2": 0.5366, "perfect_crystal's_ballistic_conductance_per_fOhm_m2": 1.25, "percent_of_channels_reflected": 57.0, "program's_estimate_of_the_k_sum's_error_in_the_conductance_percent": 0.7}, "PBEsol": {"specific_resistance_fOhm_m2": 1.03, "conductance_per_fOhm_m2": 0.5452, "perfect_crystal's_ballistic_conductance_per_fOhm_m2": 1.24, "percent_of_channels_reflected": 56.2, "program's_estimate_of_the_k_sum's_error_in_the_conductance_percent": 0.7}, "LAK": {"specific_resistance_fOhm_m2": 1.05, "conductance_per_fOhm_m2": 0.5393, "perfect_crystal's_ballistic_conductance_per_fOhm_m2": 1.25, "percent_of_channels_reflected": 56.8, "program's_estimate_of_the_k_sum's_error_in_the_conductance_percent": 0.8}}, "range_across_methods_as_percent_of_their_mean": 3.0, "resistivity_that_one_such_boundary_across_a_line_every_10_nm_would_add_uOhm_cm": {"r²SCAN": 10.6, "PBEsol": 10.3, "LAK": 10.5}, "copper_calculated_likewise": {"boundary": "Σ5 (210)[001] symmetric tilt boundary", "specific_resistance_fOhm_m2": {"r²SCAN": 0.142, "PBEsol": 0.14, "LAK": 0.146}, "this_boundary's_over_that": {"r²SCAN": 7.5, "PBEsol": 7.4, "LAK": 7.2}}, "the_boundary": {"about": "In r²SCAN, for the clean boundary in the periodic bicrystal. A bond joins unlike atoms within 2.64 Å. An atom is disturbed if its neighbours lie, as a root mean square, over a tenth of the shortest bond from their places in either grain.", "lattice_constants_A": [4.232, 4.232, 4.232], "energy_J_m2": 2.097, "excess_volume_A3_per_A2": 0.46, "repeat's_area_A2": 32.3, "the_boundary's_plane_is": "no mirror or glide plane", "disturbed_atoms_per_nm2": 46.5, "net_bonds_missing_per_nm2": 12.4, "shortest_distances_A": {"bicrystal": {"N–N": 2.65, "N–Ti": 1.95, "Ti–Ti": 2.77}, "bulk": {"N–N": 2.99, "N–Ti": 2.12, "Ti–Ti": 2.99}}}, "its_electrons": {"method": "r²SCAN", "percent_reflected_at_0.15_eV_below_the_Fermi_level_at_it_and_0.15_eV_above": [59, 57, 55], "least_and_most_Bader_charge_e": {"between_the_crystals": {"N": [-1.85, -1.69], "Ti": [1.62, 1.87]}, "in_the_lower_crystal": {"N": -1.83, "Ti": 1.83}}}, "structure": {"repeat_in_the_plane_A": [[4.2322, 0.0, 0.0], [-2.1161, 7.6297, 0.0]], "lower_crystal": {"fills_the_heights_below_A": 3.519, "vectors_A": [[-4.2322, 0.0, 0.0], [-2.1161, -7.6297, 0.0], [0.0, 2.9345, 0.5869]], "atoms_A": [["Ti", 3.174, 0.785, 6.16], ["N", 5.29, 0.198, 9.094]]}, "atoms_between_A": [["N", 1.058, 4.312, 3.809], ["Ti", -1.058, 4.31, 3.818], ["N", 1.058, 7.241, 4.391], ["Ti", -1.058, 7.252, 4.39], ["N", 3.174, 2.553, 4.985], ["Ti", 1.058, 2.554, 4.969], ["N", -1.058, 5.486, 5.578], ["Ti", 1.058, 5.476, 5.57], ["N", 1.058, 0.797, 6.157], ["Ti", 3.174, 0.787, 6.136], ["N", 1.058, 3.726, 6.749], ["Ti", 3.174, 3.711, 6.777], ["N", 1.058, 6.641, 7.31], ["Ti", -1.058, 6.665, 7.337], ["Ti", 1.058, 1.984, 7.907], ["N", 3.174, 1.992, 7.933], ["N", -1.058, 4.866, 8.506], ["Ti", 1.058, 4.877, 8.549], ["Ti", 3.174, 0.234, 8.981], ["N", 1.058, 0.209, 9.056], ["N", 1.058, 3.176, 9.781], ["Ti", 3.174, 3.151, 9.828], ["Ti", -1.058, 6.039, 10.206], ["N", 1.058, 6.043, 10.239], ["Ti", 1.058, 1.317, 10.728], ["N", 3.174, 1.424, 10.851], ["N", -1.058, 4.336, 11.625], ["Ti", 1.058, 4.298, 11.739], ["Ti", 1.058, 7.31, 11.742], ["N", -1.058, 7.32, 11.809], ["Ti", -1.058, 5.866, 13.133], ["N", 1.058, 5.823, 13.167], ["N", 1.058, 2.873, 13.366], ["Ti", 3.174, 2.957, 13.437], ["N", -1.058, 7.453, 14.458], ["Ti", 1.058, 7.447, 14.502], ["N", -1.058, 4.529, 14.796], ["Ti", 1.058, 4.579, 14.797], ["Ti", 1.058, 1.705, 15.093], ["N", 3.174, 1.644, 15.303], ["N", 1.058, 6.251, 16.084], ["Ti", -1.058, 6.263, 16.106], ["Ti", 3.174, 3.288, 16.514], ["N", 1.058, 3.317, 16.533], ["N", 1.058, 0.403, 17.205], ["Ti", 3.174, 0.417, 17.234], ["Ti", 1.058, 5.099, 17.777], ["N", -1.058, 5.065, 17.797], ["Ti", 1.058, 2.142, 18.323], ["N", 3.174, 2.172, 18.342], ["N", 1.058, 6.846, 18.959], ["Ti", -1.058, 6.844, 19.006], ["N", 1.058, 3.909, 19.524], ["Ti", -1.058, 3.911, 19.526], ["N", 1.058, 0.994, 20.113], ["Ti", 3.174, 0.984, 20.106], ["N", -1.058, 5.66, 20.723], ["Ti", 1.058, 5.668, 20.727], ["N", 3.174, 2.733, 21.296], ["Ti", 1.058, 2.734, 21.295], ["N", 1.058, 7.441, 21.876], ["Ti", -1.058, 7.436, 21.87]], "upper_crystal": {"fills_the_heights_above_A": 22.174, "vectors_A": [[4.2322, 0.0, 0.0], [2.1161, 7.6297, 0.0], [0.0, -2.9345, 0.5869]], "atoms_A": [["Ti", -1.058, 6.845, 18.946], ["N", -3.174, 7.432, 21.881]]}}, "notes_on_the_results": {"doubts": ["In the transmission's longer slab r²SCAN leaves a force of 0.19 eV/Å on a relaxed atom."]}, "run_times": ["r²SCAN relaxation between two leads, in our DFT code (110 atoms): 162 s on 32 vCPUs (Intel Xeon).", "r²SCAN transmission in our DFT code (166 atoms): 3,366 s on 32 vCPUs (Intel Xeon).", "PBEsol transmission in our DFT code (166 atoms): 2,411 s on 32 vCPUs (Intel Xeon).", "LAK transmission in our DFT code (166 atoms): 1,963 s on 32 vCPUs (AMD EPYC 9755)."]}